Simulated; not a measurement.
{"formula": "Rb6Au3BrCl2", "space_group": "C2/m", "property": "Mössbauer parameters", "of": {"nucleus": "197Au"}, "method": {"name": "r²SCAN+rVV10", "program": "dft", "known_error": "Those of linear gold(I) were 11 to 38% too small, and those of square-planar gold(III) up to 1.9 mm/s off, most of all where the measured one is near zero."}, "notes": ["Spin–orbit coupling is left out, which can move the gradients at and beside Au. In our tests it moved some heavy elements' by next to nothing, and Bi's in Bi₂Se₃ by over half.", "The line was fitted to shifts from −1.47 to +2.45 mm/s, so one outside that range may be further off.", "The remaining notes are on the crystal's structure and ground state.", "In our tests on compounds of Rh, Ir, Pd, Pt or Au with oxygen or a halogen, the gap in r²SCAN+rVV10 was typically 30 to 50% narrower than HSE06's, which may itself be too wide."], "values": {"sites": {"Au1": {"isomer_shift_mm_per_s": null, "quadrupole_splitting_mm_per_s": 0.25, "Vzz_1e21_V_per_m2": 2.21, "asymmetry": 0.56, "Vzz_axis": "at 55° to its shortest bond (to Rb)"}, "Au2": {"isomer_shift_mm_per_s": null, "quadrupole_splitting_mm_per_s": 0.19, "Vzz_1e21_V_per_m2": 1.75, "asymmetry": 0.36, "Vzz_axis": "at 56° to its shortest bond (to Rb)"}}}, "structure": {"cell": {"a": 20.914, "b": 4.734, "c": 9.624, "beta": 104.58}, "sites": [["Rb", "4i", 0.1675, 0, 0.5935], ["Rb", "4i", 0.1698, 0, 0.0741], ["Rb", "4i", 0.4949, 0, 0.2482], ["Au", "2a", 0, 0, 0], ["Au", "4i", 0.3358, 0, 0.6697], ["Br", "2c", 0, 0, 0.5], ["Cl", "4i", 0.3321, 0, 0.1658]], "relaxed_in": "r²SCAN+rVV10", "starting_structure": "a calculated one from the Alexandria database"}, "ground_state": {"method": "r²SCAN+rVV10", "program": "dft", "energy_above_hull_meV_per_atom": 64, "magnetic_order": "none"}, "notes_on_the_results": {"notes": ["The parameters are for atoms at rest. Velocities are for the γ ray of 77.3 keV. The splitting has the sign of eQVzz, for the ground level's tabulated quadrupole moment Q of +547 mb (Stone, IAEA, INDC(NDS)-0833, 2021). A site's number counts its element's sites in the structure's order.", "At Au1 the isomer shift comes out as +8.76 mm/s.", "At Au2 the isomer shift comes out as +8.58 mm/s.", "By Löwdin's projections in the DFT code, Au1's d orbitals hold 9.96 electrons, and dxy + dx²−y² − (dxz + dyz)/2 − dz² is 0.00, with z along the axis of Vzz; Au2's d orbitals hold 9.96 electrons, and dxy + dx²−y² − (dxz + dyz)/2 − dz² is 0.00, with z along the axis of Vzz. These counts move charge from anions to cations, so they compare only between sites with like neighbours, and to about 0.03 electron. A positive imbalance makes Vzz more positive, but uneven p orbitals, which aren't counted, often outweigh it.", "The isomer shift is against a source in Pt, from the density at the nucleus by a straight line that is fitted to the measured shifts of 12 sites. It misses those by nearly a fifth of their range, so the shift isn't given as a value."]}, "run_times": {"this_property": ["r²SCAN+rVV10 single point with electric field gradients (12 atoms, 96 k-points): 50 s on 4 vCPUs (Intel Xeon).", "r²SCAN+rVV10 single point (12 atoms, 96 k-points): 20 s on 16 vCPUs (Intel Xeon).", "Together these used 8.7 vCPU-minutes."]}}